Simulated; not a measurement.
{"formula": "Y5Co2Cu", "space_group": "I4/mcm", "property": "electric field gradients and quadrupole couplings", "method": {"name": "r²SCAN", "program": "dft", "known_error": "In our tests on 74 crystals, none a known magnet or with a U, 83 quadrupole couplings lay typically 10% from the measured ones, but small ones can be far off, and in four salts with nearly degenerate d orbitals Fe's Mössbauer splittings were mostly 1.6 to 3 times too large."}, "notes": ["The gradients are for atoms at rest. Vzz is the tensor's principal value of largest size. A coupling is the size of eQVzz/h, for the isotope's tabulated quadrupole moment Q (Stone, IAEA, INDC(NDS)-0833, 2021). A site's number counts its element's sites in the structure's order.", "The remaining notes are on the crystal's structure and ground state.", "r²SCAN puts the magnetic metals Cr, Fe and Co too low in energy beside many of their compounds, so one that has been made can seem unstable, most of all where that element is among its competing phases.", "r²SCAN can give a metal moments that are too large, or that the real one lacks, and can choose the wrong order."], "caution": "Some of these results are doubtful; see the notes after them.", "structure": {"cell": {"a": 7.291, "c": 14.166}, "sites": [["Y", "4c", 0, 0, 0], ["Y", "16l", 0.1736, 0.6736, 0.1411], ["Co", "8h", 0.3922, 0.8922, 0], ["Cu", "4a", 0, 0, 0.25]], "relaxed_in": "r²SCAN", "starting_structure": "a calculated one from the Alexandria database"}, "values": {"sites": {"Y1": {"Vzz_1e21_V_per_m2": 6.06, "asymmetry": 0.37}, "Y2": {"Vzz_1e21_V_per_m2": 1.03, "asymmetry": 0.18}, "Co": {"Vzz_1e21_V_per_m2": -2.52, "asymmetry": 0.73, "isotope": "59Co", "quadrupole_coupling_size_MHz": 25.6, "highest_NQR_line_MHz": 5.17}, "Cu": {"Vzz_1e21_V_per_m2": 1.03, "asymmetry": 0.19, "Vzz_axis": "at right angles to c", "isotope": "63Cu", "quadrupole_coupling_size_MHz": 5.49, "highest_NQR_line_MHz": 2.76}}}, "ground_state": {"method": "r²SCAN", "program": "dft", "energy_above_hull_meV_per_atom": 54, "magnetic_order": "antiferromagnetic"}, "notes_on_the_results": {"notes": ["By Löwdin's projections, Cu's d orbitals hold 9.70 electrons, and dxy + dx²−y² − (dxz + dyz)/2 − dz² is −0.01, with z along the axis of Vzz. These counts move charge from anions to cations, so they compare only between sites with like neighbours, and to about 0.03 electron. A positive imbalance makes Vzz more positive, but uneven p orbitals, which aren't counted, often outweigh it.", "At Y1, Y2 and Co, a coarser mesh of k-points may change the gradient by up to a quarter, or by 0.04 × 10²¹ V/m² where it is small.", "The gradients are those of the magnetic state, whose order, uneven filling of the orbitals or slight distortion can give a site a gradient or an asymmetry that the structure's symmetry forbids. Where it makes a site's atoms differ, the largest is given. Vzz runs from +0.72 to +1.03 at Y2 and from −2.52 to −1.49 at Co. An NQR line leaves out the hyperfine field of that order, which would split it.", "The remaining notes are on the crystal's structure and ground state.", "In its magnetic order, a distortion strains the crystal by up to 0.4%, which is averaged out in the structure that is given."]}, "run_times": {"this_property": ["r²SCAN single point with electric field gradients, 2 runs (32 atoms, spin-polarised): 2.1 min (72 k-points) and 3.0 min (144 k-points) on 16 vCPUs.", "r²SCAN single point (32 atoms, 128 k-points, spin-polarised): 4.2 min on 16 vCPUs (Intel Xeon).", "Together these used 2.5 vCPU-hours."]}}